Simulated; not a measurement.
{"formula": "NiGa2O4", "space_group": "P4_122", "property": "surface energy and band edges", "of": {"face": "(1 1 0)", "termination": "half a plane of Ga, with NiGaO4 at 1.04 Å beneath it as cut"}, "method": {"name": "r²SCAN+U (U = 2.4 eV on Ni) on a slab, with HSE06 for the band edges that are marked so", "program": "dft", "known_error": "Magnets with a gap are untested, and on ten faces of other crystals ionisation energies were on average 0.8 eV too low in r²SCAN and 0.4 eV off in HSE06, and up to 1.7 and 1.1 too low. No slab in those tests had a U."}, "notes": ["The slab was started in the crystal's magnetic order, and no other was tried at the face.", "The band edges are the crystal's own, and leave out the face's states in the gap.", "The moments are sizes, for each element's outermost atoms, however deep those lie. Each is within a sphere whose radius is about 0.4 of its atom's shortest bond, so a change in that bond at the face changes the value by that alone.", "The cut leaves half of one plane on each side, and a face that ends in a whole plane can have very different values.", "The cut breaks 11.7 Ga–O (1.86 to 2.01 Å) and 5.9 Ni–O (2.04 Å) bonds per nm², for the two new faces together.", "With a U, the d or f electrons at a face may have several states, and no other was sought.", "The slab is bare and stoichiometric. A learned potential (PET-OMat) chose its cut and starting positions, from which r²SCAN+U relaxed it, with its middle held. A reconstruction may have been missed.", "The remaining notes are on the crystal's structure and ground state.", "In our tests on oxides of divalent Mn or Ni, the gap in r²SCAN with a U was mostly too narrow, by up to 1.8 eV.", "r²SCAN+U can choose the wrong magnetic order, or give one to a crystal that really has none."], "caution": "Some of these results are doubtful; see the notes after them.", "values": {"surface_energy_J_per_m2": 1.63, "ionisation_energy_eV": 6.36, "electron_affinity_eV": 3.78, "ionisation_energy_hse06_eV": 7.01, "electron_affinity_hse06_eV": 3.39, "gap_at_face_eV": 1.91, "filled_surface_states_above_valence_top_eV": 0.66, "tensile_surface_stress_averaged_over_directions_N_per_m": -0.1, "outer_atoms_move_out_from_slab_middle_A": {"Ga": -0.94}, "moment_within_spheres_of_topmost_atoms_μB": {"Ni": 1.64}, "their_moment_within_spheres_in_the_crystal_μB": {"Ni": 1.69}}, "structure": {"cell": {"a": 5.85, "c": 8.252}, "sites": [["Ni", "4a", 0, 0.2445, 0], ["Ga", "4b", 0.5, 0.242, 0], ["Ga", "4c", 0.2536, 0.2536, 0.375], ["O", "8d", 0.0104, 0.2589, 0.7503], ["O", "8d", 0.259, 0.4862, 0.9901]], "relaxed_in": "r²SCAN+U (U = 2.4 eV on Ni)", "starting_structure": "a calculated one from the Open Quantum Materials Database", "slab": {"atoms": 168, "thickness_A": 24.8, "surface_cell": {"a": 8.25, "b": 8.27, "gamma": 90.0}}}, "ground_state": {"method": "r²SCAN+U", "program": "dft", "energy_above_hull_meV_per_atom": 0, "magnetic_order": "antiferromagnetic"}, "notes_on_the_results": {"notes": ["Relaxing forms new Ga–O bonds of 1.95 Å in place of severed ones.", "It moves Ga atoms by up to 1.3 Å, so the values are of a face that has rearranged, and may no longer end as it was cut.", "Another cut of this face gives 1.55 J/m²."]}, "run_times": {"this_property": ["The learned potential PET-OMat, first guess at the structure, which DFT may not use (56 atoms): 9 s on 4 vCPUs (Intel Xeon).", "The learned potential PET-OMat, screening and relaxations of candidate slabs, 6 runs: from 9 s (at most 96 atoms) to 8.6 min (at most 200 atoms, 6 faces) on 16 vCPUs, summing to 16 min.", "r²SCAN+U relaxation in a fixed cell, 8 runs (4 k-points, spin-polarised, cell with vacuum): from 98 s (112 atoms, 5 steps) to 5.8 min (168 atoms, 3 steps) on 16 vCPUs, summing to 29 min.", "r²SCAN+U single point, 15 runs (spin-polarised): from 12 s (56 atoms, 3×3×3 k-mesh) to 7.2 min (112 atoms, 9 k-points, cell with vacuum) on 16 vCPUs, summing to 43 min.", "r²SCAN+U single point with band energies, 5 runs (spin-polarised): from 53 s (56 atoms, 3×3×3 k-mesh, bands at 1 k-point) to 20 min (168 atoms, 9 k-points, bands at 20 k-points, cell with vacuum) on 16 vCPUs, summing to 57 min.", "HSE06 single point with band energies (56 atoms, 8 k-points, bands at 1 k-point, spin-polarised): 79 s on 32 vCPUs (Intel Xeon).", "HSE06 single point, 4 runs (112 atoms, 4 k-points, spin-polarised, cell with vacuum): 6.6 to 24 min each on 16 vCPUs, summing to 68 min.", "Together these used 57 vCPU-hours.", "These runs were for 4 cuts of its faces together."]}}